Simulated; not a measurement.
{"formula": "CaSeF6", "space_group": "R-3", "property": "Seebeck coefficient against doping and temperature", "of": {"carriers": "holes"}, "method": {"name": "Boltzmann equation at a constant relaxation time, on r²SCAN's bands with spin–orbit coupling", "program": "The DFT code and BoltzTraP2 26.3.1", "known_error": "In our only tests with gaps over 1 eV in r²SCAN, on three oxides and TiCoSb, whose gaps reach 2.2 eV, it fell short of all 14 measured coefficients, typically by a third."}, "notes": ["BoltzTraP2 interpolated the bands from 80 k-points that symmetry leaves distinct, and misses further points near the edges by about 1 meV.", "Each mass is that of one parabolic band with as many holes and the same conductivity or Seebeck coefficient.", "The values without an axis are for grains of all orientations side by side.", "While one sign of carrier conducts, the coefficient depends on how the relaxation time changes with energy, and not on its length. The second set of values has scattering in proportion to the density of states, which in doped crystals missed measurements by more, nearly always falling short, and sometimes had the wrong sign.", "Doping only moves the Fermi level in the static crystal's bands, which is crude at 10²¹ per cm³. Phonon drag and polarons are left out, and whether the crystal can be so doped or so heated isn't calculated.", "The remaining notes are on the crystal's structure and ground state.", "The gap of a halide in r²SCAN is typically 25 to 35% too narrow, by our tests."], "caution": "Some of these results are doubtful; see the notes after them.", "values": {"net_doping_per_cm3": [1e+18, 1e+19, 1e+20, 1e+21], "seebeck_coefficient_microvolt_per_K": {"300 K": [715, 517, 326, 158], "600 K": [799, 601, 402, 206], "900 K": [819, 621, 422, 222]}, "seebeck_coefficient_with_scattering_by_density_of_states_microvolt_per_K": {"300 K": [584, 386, 197, 59], "600 K": [718, 520, 323, 142], "900 K": [776, 577, 380, 187]}, "seebeck_coefficient_by_axis_microvolt_per_K": {"a": {"300 K": [716, 518, 326, 159], "600 K": [799, 601, 403, 206], "900 K": [819, 621, 422, 221]}, "c": {"300 K": [714, 516, 324, 158], "600 K": [799, 600, 402, 206], "900 K": [819, 621, 422, 222]}}, "conductivity_over_relaxation_time_1e18_per_ohm_m_s": {"300 K": [0.0077, 0.077, 0.75, 6.3], "600 K": [0.0046, 0.046, 0.46, 4.2], "900 K": [0.0032, 0.032, 0.32, 3.0]}, "conductivity_over_relaxation_time_by_axis_1e18_per_ohm_m_s": {"a": {"300 K": [0.007, 0.07, 0.68, 5.8], "600 K": [0.0042, 0.042, 0.42, 3.8], "900 K": [0.003, 0.029, 0.29, 2.7]}, "c": {"300 K": [0.0091, 0.09, 0.88, 7.4], "600 K": [0.0054, 0.054, 0.54, 4.9], "900 K": [0.0038, 0.038, 0.38, 3.5]}}, "fermi_level_below_the_valence_band_top_eV": {"300 K": [-0.14, -0.08, -0.02, 0.06], "600 K": [-0.36, -0.24, -0.12, 0.0], "900 K": [-0.6, -0.42, -0.24, -0.06]}, "conductivity_mass_in_electron_masses": {"300 K": [3.7, 3.7, 3.8, 4.4], "600 K": [6.1, 6.1, 6.2, 6.8], "900 K": [8.7, 8.7, 8.8, 9.5]}, "seebeck_mass_in_electron_masses": {"300 K": [5.6, 5.6, 5.8, 6.6], "600 K": [5.3, 5.3, 5.3, 5.1], "900 K": [4.2, 4.2, 4.1, 3.8]}, "highest_power_factor_over_relaxation_time_1e10_W_per_m_K2_s": {"300 K": 16, "600 K": 18, "900 K": 15}, "doping_at_that_power_factor_per_cm3": {"300 K": 1e+21, "600 K": 1e+21, "900 K": 1e+21}, "seebeck_coefficient_at_that_power_factor_microvolt_per_K": {"300 K": 158, "600 K": 206, "900 K": 222}, "gap_of_these_bands_eV": 4.84}, "structure": {"cell": {"a": 5.38, "c": 14.779}, "sites": [["Ca", "3a", 0, 0, 0], ["Se", "3b", 0, 0, 0.5], ["F", "18f", 0.03, 0.385, 0.2432]], "relaxed_in": "r²SCAN", "starting_structure": "a calculated one, made by putting other elements into a structure from the Materials Project or the Crystallography Open Database and relaxing it with the learned potential PET-OMat"}, "ground_state": {"method": "r²SCAN", "program": "dft", "energy_above_hull_meV_per_atom": 114, "magnetic_order": "none"}, "notes_on_the_results": {"notes": ["The bands have a gap of 4.84 eV, against a gap of 4.96 eV without spin–orbit coupling.", "Within 0.3 eV of their top, the valence bands have maxima at the zone-boundary point k = (0, 0, 1.5) (one valley) and at the zone-boundary point k = (0.5, 0, 0.5) (3 valleys, 0.04 eV lower). Here k is in the reciprocal axes of the conventional cell. Valleys with a barrier of under 15 meV between them count as one.", "The highest power factor is sought among the dopings of 10¹⁷ to 10²¹ per cm³ that give the coefficient the carriers' own sign, and leave the Fermi level within 0.5 eV of the gap. At 300, 600 and 900 K it is still rising at one of those limits."]}, "run_times": {"this_property": ["r²SCAN+SOC single point with band energies, 2 runs (8 atoms, 98 k-points): 9 s (bands at 48 k-points) and 14 s (bands at 60 k-points) on 16 vCPUs (Intel Xeon).", "BoltzTraP2, band interpolation and Boltzmann transport (8 atoms, 4 bands, 80 irreducible k-points): 6 s on 4 vCPUs (AMD EPYC).", "BoltzTraP2, band interpolation and search for valleys (8 atoms, 4 bands, 80 irreducible k-points): 3 s on 4 vCPUs (AMD EPYC).", "Together these used 6.7 vCPU-minutes."]}}